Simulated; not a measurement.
{"formula": "FeF2", "space_group": "P4_2/mnm", "property": "electronic permittivity and Born charges", "method": {"name": "HSE06 perturbation theory, with the ions held, on the structure from r²SCAN+U (U = 2.5 eV on Fe), in its magnetic order", "program": "dft", "known_error": "In our tests of HSE06 on 15 magnetic insulators, beside four in which it gave no value or didn't finish, the electronic permittivity was typically 6% from the measured one, and no crystal's mean error was much over 10%, except in two compounds of Eu, whose values were 20 and 51% too high."}, "notes": ["The indices and the reflectance, at normal incidence, hold well below the gap and above the vibrations, and the polarisability is by Clausius and Mossotti's relation. A single permittivity is a mean over directions, and the single index and the reflectance follow from the mean electronic permittivity. The principal indices are listed lowest first, and the birefringence is their spread.", "Tensors have x along a and y in the plane of a and b, and a Born tensor is that of the atom at its site's listed position, with a row for each direction of the field.", "The structure's stability wasn't tested in HSE06.", "The remaining notes are on the crystal's structure and ground state.", "In our tests on five chlorides and bromides, the gap in r²SCAN with a U was up to 1.5 eV too narrow. We have tested no fluoride, whose gap may be several eV too narrow.", "r²SCAN+U can choose the wrong magnetic order, or give one to a crystal that really has none."], "caution": "The crystal's structure or ground state is in some doubt; see the notes after the results.", "structure": {"cell": {"a": 4.705, "c": 3.322}, "sites": [["Fe", "2a", 0, 0, 0], ["F", "4f", 0.3006, 0.3006, 0]], "relaxed_in": "r²SCAN+U (U = 2.5 eV on Fe)", "starting_structure": "a measured one from the Crystallography Open Database"}, "values": {"electronic_permittivity": 2.39, "refractive_index": 1.55, "principal_refractive_indices": [1.545, 1.545, 1.551], "birefringence": 0.006, "reflectance_below_the_gap": 0.046, "electronic_polarisability_Å3_per_formula_unit": 2.78, "electronic_permittivity_tensor": [[2.39, 0, 0], [0, 2.39, 0], [0, 0, 2.41]], "born_charges_e": [{"site": "Fe", "mean": 2.31, "tensor": [[2.28, 0.33, 0], [0.33, 2.28, 0], [0, 0, 2.36]]}, {"site": "F", "mean": -1.15, "tensor": [[-1.14, -0.43, 0], [-0.43, -1.14, 0], [0, 0, -1.18]]}]}, "measured": ["Measured: refractive index 1.514 (tetragonal, single crystal, at 589 nm, in the basal plane, 298 K).", "Measured: refractive index 1.514 (at 589 nm, middle principal value)."], "ground_state": {"method": "r²SCAN+U", "program": "dft", "energy_above_hull_meV_per_atom": 0, "magnetic_order": "antiferromagnetic"}, "notes_on_the_results": {"notes": ["The remaining notes are on the crystal's structure and ground state.", "Only estimates put some other structures of this formula higher, so one may still be lower. They rest partly on a stored DFT result in the DFT code's r²SCAN+U+rVV10, shifted by a fit to the scale of the DFT code's r²SCAN+U, and partly on a structure that a learned potential relaxed, and DFT didn't."]}, "run_times": {"this_property": ["HSE06 single point (6 atoms, 45 k-points, spin-polarised): 19 s on 16 vCPUs (AMD EPYC).", "HSE06 DFPT permittivity and Born charges with their ground state (6 atoms, 45 k-points, 96-point k-mesh for the field's response in a reduced basis, 36-point k-mesh for the exact exchange in that response, spin-polarised): 8.1 min on 16 vCPUs (Intel Xeon).", "Together these used 2.2 vCPU-hours."]}}